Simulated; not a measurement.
{"material": "amorphous Sn₆₉In₁₉Ga₁₂ oxide", "family": "amorphous oxide semiconductors", "design": {"base": "Sn", "second": "Ga", "second_percent": 12, "third": "In", "third_percent": 19, "fourth": null, "fourth_percent": 0}, "nominal_atomic_percent": {"Ga": 4.22, "In": 6.68, "O": 64.85, "Sn": 24.25}, "method": "The learned potential PET-MAD-S 1.6 cooled 6 melts of about 100 atoms (starting temperature 3300 to 3800 K) at 73 to 240 K/ps, with its pressure corrected to DFT's, to 45% of their starting temperature, and then to 300 K in a few ps. r²SCAN+rVV10 then relaxed each glass's atoms and volume at 0 K. Springs kept the hot anions from pairing. So fast a quench leaves more disorder than a real glass has, and the composition may really crystallise or unmix. VASP then calculated the cells in r²SCAN+rVV10 at one k-point, without spin. A cell counts as relaxed if no force is over 0.15 eV/Å. A learned potential proposes how the ions follow a strain or a field, and directions in which it slides are pinned. That can leave one cell's modulus a fifth too high. The moduli are Voigt's averages, an upper bound. Neighbours are counted within 1.32 times the cation's usual distance to its three nearest anions, and their means are over the cations. The mean bond length averages each kind of bond's median. The formation energy is from the elements' crystals and molecules, whose runs had their own cutoff and k-meshes, with no correction. The electrons' responses are plain r²SCAN's. ε∞ is from our DFT code, by perturbation theory on a 3×3×3 mesh, with the cells as VASP had relaxed them. The ions' part of κ is VASP's, with Born charges from a finite field at one k-point. The spectrum is VASP's, of independent electrons on a 3×3×3 mesh, with the empty bands raised by HSE06's shift. Tauc's line is fitted where α is 30,000 to 200,000 per cm, and no gap is given where it ends well below the cells' lowest transitions. The index is at 633 nm, from our DFT code's ε∞, with that spectrum's dispersion.", "check_against_measurements": {"summary": "Against measurements on dense films and bulk glasses of oxides and oxynitrides, this method's mean error, and its root-mean-square error in a change, were: density 1% low and 5% (45 cases); Young's modulus 18% low and 21% (29 cases); index 1% high and 3% (34 cases); dielectric constant κ 3% low and 37% (76 cases); Tauc gap 13% low and 23% (31 cases, and 1 with no value). Over amorphous materials of all sorts, they were 1% high and 2% for 50 bond lengths, and 1% high and 13% for 53 coordination numbers. No formation energy or thermal conductivity was compared. Those cases had ε∞ from VASP's finite field at one k-point, so the index and κ with our DFT code's ε∞ haven't been compared with measurements.", "properties": {"density": {"bar": "met", "least_change_taken_as_resolved": "12%"}, "Young's modulus": {"bar": "missed, with an error in a change of 21% (23% among films), against a bar of 11% and 64% for predicting no change", "least_change_taken_as_resolved": "26%"}, "refractive index": {"bar": "missed, with an error in a change of 4.1% among films, against a bar of 3.5% and 19% for predicting no change", "least_change_taken_as_resolved": "7%"}, "dielectric constant κ": {"bar": "missed, with an error in a change of 37% (45% among films), against a bar of 15% and 90% for predicting no change", "least_change_taken_as_resolved": "57%"}, "mean bond length": {"bar": "missed, with an error in a change of 2.7% among films, against a bar of 2% and 22% for predicting no change", "least_change_taken_as_resolved": "4%"}, "mean coordination number": {"bar": "missed, with an error in a change of 13% (15% among films), against a bar of 10% and 69% for predicting no change", "least_change_taken_as_resolved": "17%"}}}, "density_g_per_cm3": {"mean": 6.533, "standard_error": 0.036, "cells": 6}, "youngs_modulus_gpa": {"mean": 126.652, "standard_error": 2.423, "cells": 6}, "refractive_index": {"mean": 2.14, "standard_error": 0.002, "cells": 4}, "static_dielectric_constant": {"mean": 15.089, "standard_error": 0.046, "cells": 4}, "mean_coordination": {"mean": 5.706, "standard_error": 0.019, "cells": 6}, "mean_bond_length_angstrom": {"mean": 2.065, "standard_error": 0.002, "cells": 6}, "formation_energy_ev_per_atom": {"mean": -1.78, "standard_error": 0.01, "cells": 6}, "reuss_lower_bound_on_youngs_modulus_gpa": 118.166, "neighbours": {"Ga": {"O": {"number": 4.923, "median_distance_angstrom": 1.911}}, "In": {"O": {"number": 5.75, "median_distance_angstrom": 2.156}}, "O": {"Ga": {"number": 0.329, "median_distance_angstrom": 1.911}, "In": {"number": 0.591, "median_distance_angstrom": 2.156}, "Sn": {"number": 2.175, "median_distance_angstrom": 2.063}}, "Sn": {"O": {"number": 5.834, "median_distance_angstrom": 2.063}}}, "notes_on_the_results": {"remarks": ["1 of the 6 melts showed Bragg peaks at first, and ended amorphous only when cooled again, faster.", "HSE06's highest filled and lowest empty levels at Γ, which may be a defect's, lie 2.24, 2.27, 2.16, 2.37 eV apart in the cells. It puts the six levels on each side of the gap 1.12 eV further apart, on average, than r²SCAN does.", "No Tauc gap is given, since the fitted line ends below the cells' lowest transitions.", "The cells' own indices are 2.140, 2.147, 2.136, 2.138, and those cells' mean density is 6.561 g/cm³."]}, "run_times": ["r²SCAN response to a field in our DFT code, 4 runs (97 to 102 atoms): 27 to 34 s each on one H100."]}